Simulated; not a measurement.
{"formula": "BaMg6", "space_group": "Pnma", "property": "plasma frequency and Fermi velocity", "method": {"name": "r²SCAN", "program": "The DFT code and BoltzTraP2 26.3.1", "known_error": "In our tests on 28 metals, its plasma frequencies missed the measured ones by 13% in the median and were mostly too high, most of all in the magnets Fe and FeSn, at 1.7 and 2.6 times the measured."}, "notes": ["BoltzTraP2 interpolated the bands from 847 irreducible k-points. The sums over the Fermi surface are at 300 K, without spin–orbit coupling. The plasma frequency is Drude's, unscreened. All electrons are taken to have one mean free path λ, which isn't calculated. Correlations that make electrons heavier are left out."], "values": {"plasma_frequency_eV": 2.5, "rms_fermi_velocity_1e5_m_per_s": 3.95, "resistivity_times_mean_free_path_1e-16_ohm_m2": 34.3, "lowest_plasma_frequency_eV": 2.21, "highest_plasma_frequency_eV": 2.81, "resistivity_times_mean_free_path_along_best_axis_1e-16_ohm_m2": 27.9, "resistivity_times_mean_free_path_along_worst_axis_1e-16_ohm_m2": 41.3}, "structure": {"cell": {"a": 10.032, "b": 6.082, "c": 12.764}, "sites": [["Ba", "4c", 0.2422, 0.25, 0.06], ["Mg", "4c", 0.0867, 0.25, 0.5184], ["Mg", "4c", 0.1868, 0.25, 0.7507], ["Mg", "4c", 0.3586, 0.25, 0.3559], ["Mg", "4c", 0.4435, 0.25, 0.5935], ["Mg", "8d", 0.0662, 0.0069, 0.3092]], "relaxed_in": "r²SCAN", "starting_structure": "a calculated one from the Alexandria database"}, "ground_state": {"method": "r²SCAN", "program": "dft", "energy_above_hull_meV_per_atom": 28, "magnetic_order": "none"}, "notes_on_the_results": {"notes": ["The plasma frequency is 2.81 eV along a, 2.43 along b and 2.21 along c, with a root mean square of 2.50. On their own k-mesh, these sums have 0.42 states per eV and atom at the Fermi level.", "The resistivity times λ is 27.9 × 10⁻¹⁶ Ω m² along a, 36.6 along b and 41.3 along c, with a harmonic mean of 34.3."]}, "run_times": {"this_property": ["r²SCAN single point with band energies, 9 runs (28 atoms, 60 k-points): from 23 s (bands at 26 k-points) to 3.6 min (bands at 847 k-points) on 16 vCPUs (Intel Xeon), summing to 16 min.", "BoltzTraP2, band interpolation and Boltzmann transport, 5 runs (28 atoms): from 2 s (11 bands, 26 irreducible k-points) to 7 s (14 bands, 847 irreducible k-points) on 4 vCPUs (Intel Xeon), summing to 19 s.", "Together these used 4.3 vCPU-hours."]}}